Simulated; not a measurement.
{"formula": "Sc4Co", "space_group": "I4/m", "property": "magnetic moments under pressure", "method": {"name": "r²SCAN, from cells of slightly less and more volume with the shape and atoms relaxed, at 0 K", "program": "dft", "known_error": "In our tests of r²SCAN on three strongly magnetic metals, the net moment's fall with pressure was within 12% of the measured one in two of them, but three times too small in YFe₂, and in 29 crystals whose d ln m/d ln V was 1 or more, another meta-GGA found no magnetic order in half, and typically differed by a factor of two in the rest."}, "notes": ["The remaining notes are on the crystal's structure and ground state.", "r²SCAN puts the magnetic metals Cr, Fe and Co too low in energy beside many of their compounds, so one that has been made can seem unstable, most of all where that element is among its competing phases.", "r²SCAN can give a metal moments that are too large, or that the real one lacks, and can choose the wrong order."], "caution": "The crystal's structure or ground state is in some doubt; see the notes after the results.", "values": {"log_moment_slope_with_log_volume": 0.7, "hydrostatic_bulk_modulus_GPa": 62.3}, "structure": {"cell": {"a": 8.089, "c": 3.246}, "sites": [["Sc", "8h", 0.2405, 0.4258, 0], ["Co", "2a", 0, 0, 0]], "relaxed_in": "r²SCAN", "starting_structure": "a calculated one from the Alexandria database"}, "ground_state": {"method": "r²SCAN", "program": "dft", "energy_above_hull_meV_per_atom": 6, "magnetic_order": "antiferromagnetic"}, "notes_on_the_results": {"notes": ["With 2% less and more volume (steps of 0.02 in ln V), and the shape and atoms relaxed, in the same magnetic order, the pressure changes by +1.29 and −1.20 GPa, which is a bulk modulus of 62.3 GPa. Each 1% of volume changes a by 0.38% and c by 0.24%.", "The integral of the spin density's size, which is 0.65 μB per atom, changes by −1.43% when squeezed and by +1.37% when stretched, so d ln m/d ln V is 0.70.", "The remaining notes are on the crystal's structure and ground state.", "In its magnetic order, a distortion strains the crystal by up to 1.7% and shifts atoms by up to 0.03 Å, which is averaged out in the structure that is given."]}, "run_times": {"this_property": ["r²SCAN relaxation in a fixed cell, 7 runs (10 atoms, 450 k-points, spin-polarised): from 32 s (2 steps) to 63 s (4 steps) on 16 vCPUs (AMD EPYC), summing to 5.1 min."]}}